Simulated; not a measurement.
{"formula": "Co5Ir", "space_group": "C2/m", "property": "orbital make-up of the electronic states", "method": {"name": "r²SCAN, with Löwdin's projections of the states", "program": "our DFT code", "known_error": "In our tests on 61 crystals, our DFT code and VASP agreed within 0.05 eV on a centre and 1 point on a share nine times in ten, but another choice of orbitals often changes a share by 10 to 60% of itself, and typically moves a centre by 0.1 eV, or by 0.3 for an early metal's d and 0.7 for a metal's p."}, "notes": ["Our DFT code projects the states on free atoms' orbitals, made orthogonal by Löwdin's method, and our own script averages over energy, so counts and shares are approximate.", "A shell's centre is the mean energy of the middle 80% of its filled states, over all its element's atoms, and its marks are the means around their 10% and 90% points. Its count includes its share of the bonds, so a formally empty shell has one too.", "Energies are from the Fermi level, and states are counted down to −12 eV. A shell may have gaps between its marks, so its centre is a mean and needn't be a level. Weight in a distant band can pull a mark far out, and the centre too.", "Densities of states are of both spins, and are converged to about 5%, except beside narrow peaks and in dips. Those at the Fermi level are averaged over about 0.1 eV, so beside a steep edge they take in its tail.", "The rest of the states lies in shells that aren't named, such as most elements' outer s, or in no orbital, as between the atoms. Most metals' empty p shells aren't projected on, so their neighbours' counts and shares take in part of that weight.", "These states are calculated without spin–orbit coupling, which would split Ir 5d.", "The remaining notes are on the crystal's structure and ground state.", "r²SCAN puts the magnetic metals Cr, Fe and Co too low in energy beside many of their compounds, so one that has been made can seem unstable, most of all where that element is among its competing phases.", "The magnetic orders were compared without spin–orbit coupling, which is strong on Ir, and can change which is lowest.", "r²SCAN can give a metal moments that are too large, or that the real one lacks, and can choose the wrong order."], "values": {"filled_shells": {"Co 3d": {"electrons_per_atom": 7.7, "centre_eV": -2.97, "lower_mark_eV": -5.2, "upper_mark_eV": -0.9}, "Ir 5d": {"electrons_per_atom": 8.1, "centre_eV": -3.63, "lower_mark_eV": -5.9, "upper_mark_eV": -1.0}}, "states_at_the_fermi_level_per_eV_per_atom": 0.72, "mean_states_per_eV_per_atom_in_ranges_from_the_fermi_level": {"−1.5 to 0 eV": 1.1, "−0.3 to 0 eV": 0.66, "0 to 0.3 eV": 0.85, "0 to 1.5 eV": 1.15}, "shares_at_the_fermi_level_percent": {"Co 3d": 76, "Ir 5d": 12, "the rest": 12}, "states_at_the_fermi_level_per_eV_per_atom_of_its_element": {"Co 3d": 0.65, "Ir 5d": 0.52}}, "structure": {"cell": {"a": 8.022, "b": 3.597, "c": 5.095, "beta": 108.16}, "sites": [["Co", "2a", 0, 0, 0], ["Co", "4i", 0.3308, 0, 0.159], ["Co", "4i", 0.3339, 0, 0.6748], ["Ir", "2c", 0, 0, 0.5]], "relaxed_in": "r²SCAN", "starting_structure": "a calculated one from the Alexandria database"}, "ground_state": {"method": "r²SCAN", "program": "our DFT code", "energy_above_hull_meV_per_atom": 17, "magnetic_order": "ferromagnetic"}, "notes_on_the_results": {"notes": ["Within 1.5 eV of the Fermi level the density of states, per eV and atom and averaged over about 0.1 eV, is highest (1.76) at −1.15 eV. Within 1.5 eV of the Fermi level it is lowest (0.64) at −0.25 eV."]}, "run_times": {"this_property": ["Our DFT code, r²SCAN single point with density of states (6 atoms, 968 k-points, 5,600-point k-mesh for the density of states, spin-polarised): 84 s on 16 vCPUs (AMD EPYC)."]}}